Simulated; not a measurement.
{"formula": "CsMgP", "space_group": "P4/nmm", "property": "relaxed structure and formation energy", "method": {"name": "r²SCAN+rVV10", "program": "dft"}, "notes": ["A learned potential took the relaxation's first steps, and DFT finished it. No distortion of lower symmetry was looked for, except any that an order of spins or orbitals brings, so the crystal may be unstable against one.", "The hull is built from a list of measured and predicted phases of these elements, in the same method. Most of those were relaxed by a learned potential and then loosely by DFT, which in a few left the potential's cell as it was.", "The formation energy is relative to bcc Cs, hcp Mg and black P (measured enthalpies usually start from red P or else from white P, which lies higher).", "Our list of phases has no other structure of this formula, so none was compared.", "The gap in r²SCAN+rVV10 is typically 20 to 30% too narrow, by our tests."], "values": {"formation_energy_eV_per_atom": -0.815, "energy_above_hull_meV_per_atom": 0, "cohesive_energy_eV_per_atom": 2.86, "band_gap_eV": 1.54, "gap_is_direct": false, "least_direct_gap_eV": 1.58, "density_g_per_cm3": 3.67, "volume_Å3_per_atom": 28.4, "magnetic_order": "none", "dimensions_of_bonding": 3, "is_polar": false, "nearest_neighbours_Å": {"Mg–P": 2.64, "Cs–P": 3.59}, "neighbours": {"Cs": "5 P (4 at 3.59 and 1 at 4.02 Å), 4 Mg at 3.77 Å and 4 Cs at 3.97 Å [1 more P at 4.39 Å]", "Mg": "4 P at 2.64 Å [MgP₄ tetrahedron, angles 106 to 117°]", "P": "4 Mg at 2.64 Å and 5 Cs (4 at 3.59 and 1 at 4.02 Å)"}, "shortest_distances_of_other_pairs_Å": {"Mg–Mg": 3.18}, "lowest_mixture_of_other_formulas": [{"formula": "CsMg4P3", "space_group": "P4/mmm", "share_of_atoms": 0.667, "formation_energy_eV_per_atom": -0.813, "structure_is_by_analogy": true}, {"formula": "Cs3P", "space_group": "P6_3cm", "share_of_atoms": 0.333, "formation_energy_eV_per_atom": -0.35, "structure_is_by_analogy": true}], "energy_above_that_mixture_meV_per_atom": -156}, "structure": {"origin_choice": 2, "cell": {"a": 4.502, "c": 8.407}, "sites": [["Cs", "2c", 0.25, 0.25, 0.3592], ["Mg", "2a", 0.75, 0.25, 0], ["P", "2c", 0.25, 0.25, 0.8369]], "relaxed_in": "r²SCAN+rVV10", "before_relaxation": {"source": "a calculated one, made by putting other elements into a structure from the Materials Project or the Crystallography Open Database and relaxing it with the learned potential PET-OMat", "space_group": "P4/nmm", "origin_choice": 2, "cell": {"a": 4.549, "c": 8.702}, "sites": [["Cs", "2c", 0.25, 0.25, 0.3476], ["Mg", "2a", 0.75, 0.25, 0], ["P", "2c", 0.25, 0.25, 0.8412]]}}, "notes_on_the_results": {"notes": ["Through its 4 P, Mg shares edges with 4 Mg, and corners with 4 Mg (Mg–P–Mg 117°). That count leaves out Cs.", "The crystal's strongest bonds, judged by their lengths, formed layers before its relaxation, and now form a three-dimensional network. A bond that joins them, Cs–P, has shortened from 4.30 to 4.02 Å.", "The relaxed crystal is itself among the listed phases, one built by analogy with a form of KMgP.", "No moments survive from a start with parallel spins.", "The band gap is indirect, from Z to Γ. The least direct gap lies at Γ."], "on_the_method": {"known_error": "On compounds with a large volume per atom in our tests, it missed measured formation enthalpies by 0.06 eV per atom and volumes by 1.7% on average. Its competing phases and elements may have used any of our builds. Put on one zero, their energies agreed within 0.13 meV per atom in nine of ten, but about one magnetic run in fifty ended in another state."}}, "run_times": {"relaxation_and_ground_state": ["The learned potential PET-MAD, first guess at the structure, which DFT may not use (6 atoms): 10 s on 4 vCPUs (AMD EPYC).", "r²SCAN+rVV10 single point, 2 runs (6 atoms): 4 s (75 k-points, spin-polarised) and 5 s (216 k-points) on 4 vCPUs (Intel Xeon 6975P-C).", "r²SCAN+rVV10 relaxation (6 atoms, 75 k-points, 6 steps): 6 s on 16 vCPUs (AMD EPYC).", "r²SCAN+rVV10 single point with band energies, 2 runs (6 atoms, 75 k-points): 4 s (bands at 12 k-points) and 6 s (bands at 59 k-points) on 4 vCPUs (AMD EPYC 9R45).", "Together these used 3.5 vCPU-minutes."]}}